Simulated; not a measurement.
{"formula": "AgZnF6", "space_group": "P-31c", "property": "relaxed structure and formation energy", "method": {"name": "r²SCAN", "program": "dft", "known_error": "On oxides and halides in our tests, it missed measured formation enthalpies by 0.07 eV per atom and volumes by 1% on average. Its competing phases and elements may have used any of our builds. Put on one zero, their energies agreed within 0.13 meV per atom in nine of ten, but about one magnetic run in fifty ended in another state."}, "notes": ["A learned potential took the relaxation's first steps, and DFT finished it. No distortion of lower symmetry was looked for, except any that an order of spins or orbitals brings, so the crystal may be unstable against one.", "The hull is built from a list of measured and predicted phases of these elements, in the same method. Most of those were relaxed by a learned potential and then loosely by DFT, which in a few left the potential's cell as it was.", "In our tests the cohesive energies of 22 transition metals missed by 0.4 eV per atom on average, and a compound carries its elements' errors in proportion.", "The formation energy is relative to fcc Ag, hcp Zn and F₂ molecules.", "Its gap is called direct or indirect in the zone of the magnetic cell, which is twice as large as the crystal's primitive cell and folds its bands.", "r²SCAN can choose the wrong magnetic order, or give one to a crystal that really has none."], "caution": "Some of these results are doubtful; see the notes after them.", "structure": {"cell": {"a": 4.95, "c": 9.388}, "sites": [["Ag", "2b", 0, 0, 0], ["Zn", "2c", "1/3", "2/3", 0.25], ["F", "12i", 0.0171, 0.3345, 0.1249]], "relaxed_in": "r²SCAN", "before_relaxation": {"source": "a calculated one from the Alexandria database", "space_group": "P-31c", "cell": {"a": 5.089, "c": 9.525}, "sites": [["Ag", "2b", 0, 0, 0], ["Zn", "2c", "1/3", "2/3", 0.25], ["F", "12i", 0.0256, 0.3382, 0.1253]]}}, "values": {"formation_energy_eV_per_atom": -1.561, "energy_above_hull_meV_per_atom": 7, "cohesive_energy_eV_per_atom": 2.76, "band_gap_eV": 0.35, "gap_is_direct": false, "least_direct_gap_eV": 0.47, "density_g_per_cm3": 4.79, "volume_Å3_per_atom": 12.45, "magnetic_order": "antiferromagnetic", "kind_of_order_is_decided_in_this_method": true, "net_moment_μB_per_formula_unit": 0.0, "dimensions_of_bonding": 3, "is_polar": false, "nearest_neighbours_Å": {"Zn–F": 1.99, "Ag–F": 2.0}, "neighbours": {"Ag": "6 F at 2.00 Å [AgF₆ octahedron]", "Zn": "6 F at 1.99 Å [ZnF₆ octahedron]", "F": "1 Zn at 1.99 Å and 1 Ag at 2.00 Å (Zn–F–Ag 136°)"}, "shortest_distances_of_other_pairs_Å": {"Ag–Zn": 3.7}, "lowest_mixture_of_other_formulas": [{"formula": "Ag2ZnF8", "space_group": "P2_1/c", "share_of_atoms": 0.688, "formation_energy_eV_per_atom": -1.566, "structure_is_by_analogy": true}, {"formula": "ZnF2", "space_group": "P4_2/mnm", "share_of_atoms": 0.188, "formation_energy_eV_per_atom": -2.591, "structure_is_from": "the Materials Project"}, {"formula": "F2", "space_group": "C2/c", "share_of_atoms": 0.125, "formation_energy_eV_per_atom": -0.048, "structure_is_from": "the Materials Project"}], "energy_above_that_mixture_meV_per_atom": 7}, "notes_on_the_results": {"notes": ["Through its 6 F, Ag shares corners with 6 Zn. Through its 6 F, Zn shares corners with 6 Ag.", "Another structure of this formula, one from Alexandria in space group R-3, lies 1 meV per atom below the crystal, which counts as a tie, and its volume is about 4% larger.", "In its magnetic order, a distortion strains the crystal by up to 1.2% and shifts atoms by up to 0.09 Å, which is averaged out in the structure that is given. Before that averaging, Ag has 6 F (2 at 1.94, 2 at 1.96 and 2 at 2.10 Å).", "Without a U, the gap in r²SCAN of a compound with moments on an open d shell can be several times too narrow."]}, "run_times": {"relaxation_and_ground_state": ["The learned potential PET-MAD, first guess at the structure, which DFT may not use (16 atoms): 13 s on 4 vCPUs (AMD EPYC).", "r²SCAN single point, 5 runs (16 atoms): from 10 s (196 k-points, light settings) to 17 s (192 k-points, spin-polarised, light settings) on 4 vCPUs (AMD EPYC), summing to 65 s.", "r²SCAN single point, 21 runs (spin-polarised): from 7 s (16 atoms, 108 k-points, light settings) to 3.1 min (64 atoms, 192 k-points) on 16 vCPUs (AMD EPYC), summing to 9.9 min.", "r²SCAN relaxation, 6 runs (spin-polarised): from 15 s (16 atoms, 256 k-points, 5 steps) to 2.9 min (64 atoms, 56 k-points, 12 steps) on 16 vCPUs (AMD EPYC), summing to 7.0 min.", "r²SCAN single point with band energies, 3 runs (32 atoms, 96 k-points, spin-polarised): from 27 s (bands at 27 k-points) to 67 s (bands at 131 k-points) on 16 vCPUs (AMD EPYC), summing to 2.2 min.", "Together these used 5.2 vCPU-hours."]}}